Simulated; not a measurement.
{"formula": "La4GaCBi", "space_group": "Cmcm", "property": "relaxed structure and formation energy", "method": {"name": "r²SCAN", "program": "dft", "known_error": "On alloys and other crystals with few anions or none in our tests, it missed measured formation enthalpies by 0.05 eV per atom and volumes by 1.5% on average. Its competing phases and elements may have used any of our builds. Put on one zero, their energies agreed within 0.13 meV per atom in nine of ten, but about one magnetic run in fifty ended in another state."}, "notes": ["A learned potential took the relaxation's first steps, and DFT finished it. No distortion of lower symmetry was looked for, except any that an order of spins or orbitals brings, so the crystal may be unstable against one.", "The values with spin–orbit coupling rest on a further run, with no atom moved. All the others leave it out.", "The hull is built from a list of measured and predicted phases of these elements, in the same method. Most of those were relaxed by a learned potential and then loosely by DFT, which in a few left the potential's cell as it was.", "Without spin–orbit coupling, which lowers free atoms of Tl, Pb, Bi and Po, the cohesive energy is too high.", "A label such as La1 counts that element's sites, in the structure's order.", "Our list of phases has no other structure of this formula, so none was compared."], "caution": "Some of these results are doubtful; see the notes after them.", "structure": {"cell": {"a": 7.117, "b": 17.078, "c": 7.132}, "sites": [["La", "4c", 0, 0.066, 0.25], ["La", "4c", 0, 0.4126, 0.25], ["La", "8d", 0.25, 0.25, 0], ["Ga", "4c", 0, 0.8838, 0.25], ["C", "4c", 0, 0.2727, 0.25], ["Bi", "4c", 0, 0.6093, 0.25]], "relaxed_in": "r²SCAN", "before_relaxation": {"source": "a calculated one from the Alexandria database", "space_group": "Cmcm", "cell": {"a": 7.119, "b": 17.07, "c": 7.13}, "sites": [["La", "4c", 0, 0.0678, 0.25], ["La", "4c", 0, 0.4128, 0.25], ["La", "8d", 0.25, 0.25, 0], ["Ga", "4c", 0, 0.884, 0.25], ["C", "4c", 0, 0.273, 0.25], ["Bi", "4c", 0, 0.6092, 0.25]]}}, "values": {"formation_energy_eV_per_atom": -0.625, "energy_above_hull_meV_per_atom": 50, "cohesive_energy_eV_per_atom": 4.69, "band_gap_eV": 0.0, "states_at_fermi_level_per_eV_per_atom": 0.27, "unenhanced_sommerfeld_coefficient_mJ_per_K2_per_mol_of_atoms": 0.63, "density_g_per_cm3": 6.48, "volume_Å3_per_atom": 30.96, "magnetic_order": "none", "formation_energy_with_spin_orbit_eV_per_atom": -0.618, "band_gap_with_spin_orbit_eV": 0.0, "states_at_fermi_level_with_spin_orbit_per_eV_per_atom": 0.26, "dimensions_of_bonding": 3, "is_polar": false, "nearest_neighbours_Å": {"La–C": 2.39, "La–Ga": 3.11, "La–Bi": 3.36}, "neighbours": {"La1": "3 Ga (1 at 3.11 and 2 at 3.67 Å), 1 C at 3.53 Å, 2 Bi at 3.63 Å and 4 La at 4.03 Å", "La2": "1 C at 2.39 Å, 3 Bi (1 at 3.36 and 2 at 3.59 Å), 2 Ga at 3.59 Å and 4 La at 3.75 Å", "La3": "2 C at 2.55 Å (180° apart), 2 Ga at 3.40 Å, 2 Bi at 3.48 Å and 8 La at 3.56 to 4.03 Å", "Ga": "9 La at 3.11 to 3.67 Å", "C": "6 La (1 at 2.39, 4 at 2.55 and 1 at 3.53 Å) [CLa₅ square pyramid]", "Bi": "9 La at 3.36 to 3.63 Å"}, "lowest_mixture_of_other_formulas": [{"formula": "La5Ga3", "space_group": "P4/ncc", "share_of_atoms": 0.381, "formation_energy_eV_per_atom": -0.557, "structure_is_from": "the Materials Project"}, {"formula": "LaC", "space_group": "P-1", "share_of_atoms": 0.286, "formation_energy_eV_per_atom": -0.287, "structure_is_from": "Alexandria"}, {"formula": "LaBi", "space_group": "Fm-3m", "share_of_atoms": 0.191, "formation_energy_eV_per_atom": -1.312, "structure_is_from": "the Materials Project"}, {"formula": "La2Bi", "space_group": "I4/mmm", "share_of_atoms": 0.143, "formation_energy_eV_per_atom": -0.917, "structure_is_from": "the Materials Project"}], "energy_above_that_mixture_meV_per_atom": 50}, "notes_on_the_results": {"notes": ["The states at the Fermi level are averaged over about 0.1 eV. Its bands overlap so little that this average may be what gives it most of them, so they and the Sommerfeld coefficient are only rough.", "The formation energy is relative to double hcp La, α-Ga, graphite and rhombohedral Bi.", "No lower state came from starting with parallel or opposed spins.", "It has no gap, as the valence and conduction bands overlap, by at least 0.15 eV.", "With spin–orbit coupling it has no gap, as the valence and conduction bands overlap by at least 0.13 eV. Without it there is none, as they overlap by at least 0.15 eV. The two overlaps come from different k-points, so a change in them needn't all be the coupling's."]}, "run_times": {"relaxation_and_ground_state": ["The learned potential PET-MAD, first guess at the structure, which DFT may not use (14 atoms): 12 s on 4 vCPUs (AMD EPYC).", "r²SCAN single point, 6 runs (14 atoms): from 21 s (72 k-points, light settings) to 65 s (72 k-points, spin-polarised, light settings) on 4 vCPUs, summing to 3.9 min.", "r²SCAN single point, 5 runs: from 13 s (14 atoms, 200 k-points) to 27 s (28 atoms, 36 k-points, spin-polarised, light settings) on 16 vCPUs, summing to 1.8 min.", "r²SCAN relaxation (14 atoms, 120 k-points, 5 steps): 28 s on 16 vCPUs (AMD EPYC).", "r²SCAN single point with band energies, 3 runs (14 atoms, 120 k-points): from 17 s (bands at 41 k-points) to 30 s (bands at 110 k-points) on 16 vCPUs, summing to 74 s.", "r²SCAN single point with density of states (14 atoms, 48 k-points, 384-point k-mesh for the density of states): 15 s on 16 vCPUs (AMD EPYC).", "r²SCAN+SOC single point with density of states (14 atoms, 48 k-points, 384-point k-mesh for the density of states): 61 s on 16 vCPUs (AMD EPYC).", "r²SCAN+SOC single point with band energies (14 atoms, 48 k-points, bands at 14 k-points): 27 s on 16 vCPUs (AMD EPYC).", "Together these used 99 vCPU-minutes."]}}